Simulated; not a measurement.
{"formula": "K3HSe2O8", "space_group": "C2/c", "property": "electric field gradients and quadrupole couplings", "method": {"name": "r²SCAN", "program": "dft", "known_error": "In our tests on 74 crystals, 83 quadrupole couplings of various elements lay typically 10% from the measured ones, and within 25% four times in five, though small ones can be far off."}, "notes": ["The gradients are for atoms at rest. Vzz is the tensor's principal value of largest size. A coupling is the size of eQVzz/h, for the isotope's tabulated quadrupole moment Q (Stone, IAEA, INDC(NDS)-0833, 2021). A site's number counts its element's sites in the structure's order.", "Our tests had no ²H. Where water or a CH₃, NH₃ or NH₄ group turns, a measured coupling is an average, and can be far smaller.", "The remaining notes are on the crystal's structure and ground state.", "The gap in r²SCAN is typically 20 to 30% too narrow, by our tests."], "structure": {"cell": {"a": 14.928, "b": 5.904, "c": 10.088, "beta": 103.78}, "sites": [["K", "4e", 0, 0.2391, 0.25], ["K", "8f", 0.1947, 0.2662, 0.6518], ["H", "4a", 0, 0, 0], ["Se", "8f", 0.1166, 0.2293, 0.9612], ["O", "8f", 0.0015, 0.1739, 0.9364], ["O", "8f", 0.1287, 0.4624, 0.8808], ["O", "8f", 0.155, 0.2506, 0.1267], ["O", "8f", 0.1592, 0.0082, 0.9001]], "relaxed_in": "r²SCAN", "starting_structure": "a measured one from the Crystallography Open Database"}, "values": {"sites": {"K1": {"Vzz_1e21_V_per_m2": -2.06, "asymmetry": 0.47, "Vzz_axis": "at 44° to its shortest bond (to O)", "isotope": "39K", "quadrupole_coupling_size_MHz": 3.01, "highest_NQR_line_MHz": 1.56}, "K2": {"Vzz_1e21_V_per_m2": 0.57, "asymmetry": 0.44, "Vzz_axis": "at 82° to its shortest bond (to O)", "isotope": "39K", "quadrupole_coupling_size_MHz": 0.825, "highest_NQR_line_MHz": 0.426}, "H": {"Vzz_1e21_V_per_m2": -0.35, "asymmetry": 0.5, "isotope": "2H", "quadrupole_coupling_size_MHz": 0.024, "highest_NQR_line_MHz": 0.021}, "Se": {"Vzz_1e21_V_per_m2": 7.11, "asymmetry": 0.11}, "O1": {"Vzz_1e21_V_per_m2": 15.0, "asymmetry": 0.56, "isotope": "17O", "quadrupole_coupling_size_MHz": 9.27, "highest_NQR_line_MHz": 2.64}, "O2": {"Vzz_1e21_V_per_m2": 17.5, "asymmetry": 0.04, "isotope": "17O", "quadrupole_coupling_size_MHz": 10.9, "highest_NQR_line_MHz": 3.26}, "O3": {"Vzz_1e21_V_per_m2": 17.2, "asymmetry": 0.03, "isotope": "17O", "quadrupole_coupling_size_MHz": 10.6, "highest_NQR_line_MHz": 3.19}, "O4": {"Vzz_1e21_V_per_m2": 17.2, "asymmetry": 0.03, "isotope": "17O", "quadrupole_coupling_size_MHz": 10.6, "highest_NQR_line_MHz": 3.19}}}, "ground_state": {"method": "r²SCAN", "program": "dft", "energy_above_hull_meV_per_atom": 0, "magnetic_order": "none"}, "run_times": {"this_property": ["r²SCAN single point with electric field gradients (28 atoms, 108 k-points): 14 s on 16 vCPUs (AMD EPYC)."]}}